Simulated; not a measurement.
{"formula": "PbSnIBr3", "space_group": "Cmcm", "property": "refractive index and optical absorption", "method": {"name": "r²SCAN with spin–orbit coupling, by independent particles, with the shift that would give HSE06's gap without the coupling, and without excitons, local fields or phonons", "program": "dft", "known_error": "In our tests it missed 15 measured gaps of compounds of Tl, Pb or Bi by 0.4 eV on average, mostly too low, and eight refractive indices were 4% too high."}, "notes": ["Each transition is smeared by 0.1 eV, which limits how well an onset is placed.", "Local fields would lower the index and the absorption most for light polarised perpendicular to its layers. In our tests on four layered semiconductors, that index less the one within the layers was 0.2 to 0.6 too high, so a large birefringence may be half the real one, and a small one many times too small or of the wrong sign.", "In our tests on five halides of Tl or Pb, HSE06's gap with the coupling was 0.4 to 1.0 eV narrower than the measured one.", "The remaining notes are on the crystal's structure and ground state.", "Without spin–orbit coupling, the gap in r²SCAN+rVV10 of a compound of Pb, Bi or Po can be far wider than the real one, as it is in PbTe and Bi₂Te₃.", "With spin–orbit coupling a gap in r²SCAN+rVV10 is usually too narrow, so it needn't be nearer the real one than the gap without."], "caution": "Some of these results are doubtful; see the notes after them.", "values": {"refractive_index_at_long_wavelengths": 2.34, "electronic_permittivity": 5.47, "refractive_index_at_589_nm": 2.6, "refractive_index_at_589_nm_by_polarisation": {"along a": 2.6, "along b": 2.5, "along c": 2.7}, "birefringence_at_long_wavelengths": 0.081, "birefringence_at_589_nm": 0.198, "abbe_number": null, "onset_of_direct_absorption_at_1_per_μm_eV": 2.15, "onset_above_band_gap_eV": 0.28, "onset_of_direct_absorption_at_10_per_μm_eV": 2.97, "direct_absorption_at_589_nm_per_μm": 0.77, "efficiency_of_an_ideal_solar_cell_0.5_μm_thick_by_direct_absorption_percent": 17.6}, "structure": {"cell": {"a": 4.358, "b": 16.832, "c": 12.41}, "sites": [["Pb", "4a", 0, 0, 0], ["Sn", "4c", 0, 0.3682, 0.25], ["I", "4c", 0, 0.7455, 0.25], ["Br", "4c", 0, 1.0123, 0.25], ["Br", "8f", 0, 0.3758, 0.0103]], "relaxed_in": "r²SCAN+rVV10", "starting_structure": "a calculated one from the Alexandria database"}, "ground_state": {"method": "r²SCAN+rVV10", "program": "dft", "energy_above_hull_meV_per_atom": 76, "magnetic_order": "none"}, "notes_on_the_results": {"notes": ["Every transition is moved up by 0.36 eV, which without the coupling would make the least direct gap 2.43 eV, as in HSE06. The coupling narrows r²SCAN's least direct gap by 0.54 eV, to 1.53 eV, which the shift makes 1.89 eV. It narrows r²SCAN's band gap by 0.45 eV, and the same change turns the 2.32 eV in HSE06 into 1.87 eV.", "The absorption at 589 nm is rough: near that height above the edge, a sum on this k-mesh without the coupling is up to 70% off the converged absorption. The absorption that is given below without the coupling is the converged one.", "Some polarisation reaches 1 per μm at 2.06 eV, and at 2.42 eV all of them do, a spread of 0.36 eV. By axis, it is first reached at 2.42 eV along a, 2.30 eV along b and 2.06 eV along c.", "Up to 9 eV, the mean ε₂, smoothed by 0.1 eV, has peaks of 8.4 at 4.5 eV and 7.3 at 5.6 eV.", "Light of 589 nm lies above the direct gap, so the index there is the real part of a complex one, which we haven't tested and which can change fast with the wavelength. The mean index rises by 0.1883 from 656 to 486 nm, for an Abbe number of 8.5, which doesn't count, since the crystal absorbs at or near those wavelengths.", "Sunlight (AM1.5G) offers 17.8 mA/cm² above the band gap of 1.87 eV, of which a film 500 nm thick on a mirror, with no reflection at its front, absorbs 12.3. With only the radiative loss of a perfect absorber with that gap, a film's efficiency would be 17.6%.", "Without the coupling, by the same functional and shift, absorption would reach 1 per μm at 2.71 eV, which is 0.39 eV above its band gap of 2.32 eV; the spread between polarisations would be 0.42 eV; the index at 589 nm would be 2.46; a film's efficiency would be 8.2%."]}, "run_times": {"this_property": ["r²SCAN single point, 2 runs (12 atoms): 14 s (24 k-points) and 25 s (96 k-points) on 4 vCPUs (Intel Xeon).", "r²SCAN single point with band energies (12 atoms, 24 k-points, bands at 48 k-points): 8 s on 16 vCPUs (Intel Xeon).", "r²SCAN single point with band energies, 2 runs (12 atoms, 24 k-points): 26 s (bands at 20 k-points) and 39 s (bands at 23 k-points) on 4 vCPUs (Intel Xeon).", "HSE06 single point with band energies (12 atoms, 24 k-points, bands at 6 k-points): 27 s on 16 vCPUs (Intel Xeon).", "r²SCAN+SOC single point with band energies (12 atoms, 24 k-points, with a search for the band edges over many further k-points): 27 s on 16 vCPUs (Intel Xeon).", "r²SCAN+SOC single point with independent-particle optics (12 atoms, 60 k-points, 1,620-point k-mesh for the optics, 286 bands): 18 min on 16 vCPUs (Intel Xeon).", "r²SCAN single point with independent-particle optics (12 atoms, 60 k-points, 1,620-point k-mesh for the optics, 143 bands): 1.9 min on 16 vCPUs (Intel Xeon).", "r²SCAN single point with independent-particle optics (12 atoms, 40 k-points, 20-point k-mesh for the optics, 143 bands, k·p interpolation between the k-points): 58 s on 4 vCPUs (Intel Xeon).", "Together these used 5.7 vCPU-hours."]}}